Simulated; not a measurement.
{"formula": "IrAg2Zn8", "space_group": "Immm", "property": "optical response and colour of a metal", "method": {"name": "r²SCAN", "program": "dft", "known_error": "In our tests on 21 metals, its reflectance near 633 nm missed the measured one by 4 percentage points in the median, but by 19 to 28 in copper, TiN and AuAl₂, and in an earlier test by 38 in VN."}, "notes": ["The spectrum is that of independent particles, without local fields or spin–orbit coupling. The free electrons' damping isn't calculated, but taken as 0.1 eV. The transitions between bands are smeared by 0.1 eV, and their lifetimes, which would smooth peaks and dips, are left out.", "A reflectance is a flat surface's at normal incidence, and the colour is that of its mirror reflection in daylight. They and ε are means over polarisations. The film is free-standing and has that mean ε, and the sunlight is AM1.5G. The sphere is far smaller than the wavelength, and a value for a range is a mean over photon energy.", "The lowest plasmon is taken as the first energy at which ε₁ rises through zero with an ε₂ under 2, or under 5 if that zero is sharp. The strongest peak of energy loss can lie far higher. Over 8 eV ε₁ often grazes zero, so the plasmon can be many eV wide, and another zero could have counted. Its energy hasn't been tested against measurement."], "structure": {"cell": {"a": 4.219, "b": 6.751, "c": 11.481}, "sites": [["Ir", "2a", 0, 0, 0], ["Ag", "4i", 0, 0, 0.295], ["Zn", "4h", 0, 0.2108, 0.5], ["Zn", "4j", 0.5, 0, 0.1485], ["Zn", "8l", 0, 0.2953, 0.1386]], "relaxed_in": "r²SCAN", "starting_structure": "a calculated one from the Alexandria database"}, "values": {"unscreened_plasma_energy_of_free_electrons_eV": 5.82, "least_unscreened_plasma_energy_over_polarisations_eV": 4.66, "polarisation_of_plasmon_and_onset": "along a", "lowest_plasmon_eV": 12.95, "interband_onset_eV": null, "reflectance_percent": {"450 nm": 56, "550 nm": 54, "633 nm": 59, "650 nm": 60}, "permittivity_at_633_nm": {"ε1": -5.6, "ε2": 18}, "interband_ε2": {"0.5 eV": 42, "0.75 eV": 32, "1 eV": 35, "1.25 eV": 33, "1.5 eV": 26, "2 eV": 17, "3 eV": 16, "5 eV": 6.1}, "plasmonic_quality_−ε1/ε2_at_633_nm": 0.31, "colour_CIELAB": {"L*": 79, "a*": 2, "b*": -1, "C*": 3}, "sunlight_absorbed_by_an_opaque_piece_percent": 35, "daylight_through_a_10_nm_film_percent": 24, "width_of_hyperbolic_range_eV": 0.0, "absorption_of_a_small_sphere_in_water_um2_per_um3": {"400 to 700 nm": 15, "700 to 1350 nm": 4.4}, "mean_interband_ε2_from_800_to_2500_nm": 33}, "ground_state": {"method": "r²SCAN", "program": "dft", "energy_above_hull_meV_per_atom": 67, "magnetic_order": "none"}, "notes_on_the_results": {"notes": ["The free electrons' plasma energy is 5.82 eV (6.6 along a, 6.0 along b and 4.7 along c). The plasmon is given for light polarised along a, where the crystal conducts best. That polarisation's ε₁ first rises through zero at 2.14 eV, but with an ε₂ of 15 that is too damped to count as a plasmon. The lowest zero that is sharp, or has little loss, is the plasmon at 12.95 eV.", "For light polarised along a, the ε₂ of the transitions between bands is already over 1 at 0.3 eV, the lowest energy that is looked at, so no onset is given. A clear window, in which it stays under 1 just above the plasmon, is looked for only where the plasmon lies under 5 eV.", "At 633 nm, depending on the polarisation, it reflects 54% along a, 63% along b and 59% along c, a contrast of 10 points by the unrounded values.", "The absorption of a small sphere of it in water has no strong, clear peak between 0.5 and 5 eV, but rises to 86 μm² per μm³ by 5 eV. The sphere's plasmon needs ε₁ near −3.5 and a small ε₂.", "From 0.84 eV to 1.16 eV, ε₁ is negative for one polarisation and positive for another, and that is the widest of several such stretches. But to count as hyperbolic it has to be larger in size than ε₂ in both, and no such range is 0.05 eV wide. Within that stretch it comes nearest at 1.00 eV, where ε is −36 + 34i along a, −15 + 38i along b and 9.8 + 41i along c."]}, "run_times": {"this_property": ["r²SCAN single point with independent-particle optics (11 atoms, 432 k-points, 134 bands, k·p interpolation between the k-points): 3.2 min on 4 vCPUs (Intel Xeon)."]}}